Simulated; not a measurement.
{"film": "amorphous InGaZnO₄ (cooled at 270 K/ps)", "defect": "an oxygen vacancy", "method": "Plane-wave PAW DFT in VASP 6.6.1, with the potentials In_d, Ga_d_GW, Zn, O and H, at 450 eV, in a periodic amorphous cell of about 72 metal atoms, made self-consistent at the one k-point (¼, ¼, ¼). Each run begins with a rough one in PBEsol, which in a charged cell gives a BRMIX warning, as it starts from neutral atoms. Every run is a single point at a structure that r²SCAN relaxed in our DFT code, in a cell that a learned potential had quenched. A defect's structure is a minimum from a search about one site. It needn't be the lowest there, nor its charge the stable one. The cell has one defect for about 100 O, and a uniform background cancels any charge. Its O are matched to the perfect film's by the least movement, which also names any vacant site, and a distance from the defect is from the nearest of that site and its H. r²SCAN and LAK are meta-GGAs, and HSE06 is a screened hybrid. A quadrupole coupling, as NMR sees it, is C_Q = eQV_zz/h, where V_zz is the largest principal value in size of the electric field gradient at the nucleus, with the atoms at rest and no spin. η is that tensor's asymmetry, from 0 to 1, and near 1 the sign of C_Q means little. Q is 2.85783 for ²H, −25.58 for ¹⁷O, 772 for ¹¹⁵In, 107 for ⁷¹Ga and 122 for ⁶⁷Zn, in mb (Pyykkö, Mol. Phys. 116, 1328, 2018), the last good to 8%. The cores are frozen, so their polarisation is left out. The atoms described are any H, any hydroxyl's O, the nearest metal to any H on metal and, where electrons are trapped, the nearby metal or pair of metals whose spheres gain most s electrons in r²SCAN. Beside an H, those must also match the metals that hold the electrons in our DFT code. If that leaves no O or no metal, the most changed one is added, which is that within 4 Å whose 1s level the defect moves most, up or down. In, Ga and Zn count as bonded to O within 2.65, 2.35 and 2.5 Å, and to H within 2.45, 2.2 and 2.25, and H to O within 1.3.", "film's_making": "The film is modelled by 8 cubic, periodic and stoichiometric cells of 168 atoms, with no surface and no hydrogen of their own. A learned potential cooled each from a melt, at 270 K/ps from 1,900 to 700 K, at no pressure. r²SCAN relaxed the cells to zero pressure, though a cube keeps a shear stress of about 1 GPa, and aged them: it put a vacancy (neutral, and +2) or a proton at each O, or a hydride beside each metal atom, relaxed, undid that and relaxed again, and kept any form that was over 0.04 eV lower with no O–O or metal–metal bond. A wider search can still find lower ones. A sputtered or ALD film isn't made so, and its structure may differ.", "known_errors": "Against PySCF's r²SCAN with all electrons in 11 small molecules, the gradients at In, Ga and Zn were on average 10 to 12% too small with the usual potentials, and 2 to 4% with semicore ones, which free the next s and p shells. With either they were about 4% too small at O, and 3% too large at H. In four cells of amorphous InGaZnO₄, semicore potentials raised In's by 10%, Ga's by 9% and Zn's by 4%. No value here is corrected for that. In five defects' cells with the usual potentials, a cutoff of 600 eV or four k-points moved an element's in r²SCAN by under 1% on average. No larger cell was tried, and no second code has repeated a film.", "lab_check": "Against seven measured couplings of Zn, Ga and O in crystalline oxides and hydroxides, r²SCAN's median miss was 20%, which misses our bar of 15%, LAK's 20% and HSE06's 18%. r²SCAN's were 20 to 26% too small at three Ga, 43% at the one Zn, and up to 17% too large at three O. With semicore potentials, which we tried afterwards, its median miss was 18%. We found none at In or H, or in a film.", "series": "Quadrupole couplings: oxygen vacancies in amorphous InGaZnO₄ (cooled at 270 K/ps)", "cell": {"name": "cell 4, site 136", "atoms_with_no_defect": "In24 Ga24 Zn24 O96", "side_Å": 12.87, "film's_density_g/cm³": 5.75}, "charge": "0", "metals_about_the_vacant_site_in_the_perfect_film": "InZn2", "atoms_within_4_Å_of_the_defect_or_described_below,_by_their_numbers_in_this_cell,_xyz_in_Å": "the vacant site: 0.00 0.00 0.00; Zn 55: 0.17 0.40 1.33; In 18: -0.22 1.02 -1.40; Zn 63: -0.94 -1.47 -0.24; O 166: 0.28 -2.30 -1.51; O 147: 1.96 1.29 -1.63; O 146: 1.78 1.47 1.69; O 151: -0.49 -0.63 2.78; O 95: -2.39 0.75 -1.87; O 77: -2.84 -1.44 -0.05; O 127: 2.84 -1.48 -0.31; In 19: 3.16 0.75 0.06; O 159: 0.17 3.13 -1.35; Zn 53: 0.97 -1.26 -3.07; O 126: -0.15 0.26 -3.47; Ga 41: 1.60 -3.23 -0.55; O 96: -1.06 -3.37 0.94; O 130: -2.13 2.97 0.42; O 145: -0.48 2.07 3.05; Zn 66: -0.64 -2.55 2.66; O 91: 1.70 -3.13 1.27; Ga 28: -2.10 2.51 2.22", "about_this_form": ["This form is a minimum in r²SCAN, but not in HSE06. Relaxing it in HSE06 in our DFT code led to another structure, with a move of 0.6 Å. All values here, HSE06's included, are at r²SCAN's structure.", "The perfect film here is a lower form of the cell, to which the search for this defect led."], "nuclei": [{"nucleus": "¹⁷O of atom 145", "is": "the most changed O within 4 Å", "neighbours_(and_how_many_O_each_metal_has)": "Ga at 1.87 Å (4 O), Ga at 2.04 Å (5 O), Zn at 2.24 Å (5 O), In at 2.25 Å (6 O), Zn at 2.48 Å (3 O)", "from_the_defect_Å": 3.72, "in_the_perfect_film": "Ga at 1.87 Å (4 O), Ga at 2.09 Å (5 O), Zn at 2.15 Å (4 O), Zn at 2.29 Å (5 O), In at 2.32 Å (6 O)", "moved_from_there_Å": 0.05, "in_the_perfect_film_in_r²SCAN": {"C_Q_MHz": 2.91, "η": 0.46}, "C_Q_MHz": {"r²SCAN": 3.82, "LAK": 3.76, "HSE06": 3.88}, "η": {"r²SCAN": 0.45, "LAK": 0.44, "HSE06": 0.47}}, {"nucleus": "¹¹⁵In of atom 18", "is": "a metal with a share of the trapped electrons", "neighbours": "O at 2.15, 2.20, 2.20 and 2.24 Å; nearest metal Zn at 2.83 Å", "from_the_defect_Å": 1.75, "in_the_perfect_film": "O at 2.05, 2.11, 2.14, 2.16 and 2.18 Å; nearest metal Zn at 3.07 Å", "moved_from_there_Å": 0.31, "s_electrons_gained_in_r²SCAN": 0.08, "in_the_perfect_film_in_r²SCAN": {"C_Q_MHz": 118, "η": 0.51}, "C_Q_MHz": {"r²SCAN": 158, "LAK": 164, "HSE06": 170}, "η": {"r²SCAN": 0.55, "LAK": 0.57, "HSE06": 0.56}}, {"nucleus": "⁶⁷Zn of atom 55", "is": "a metal with a share of the trapped electrons", "neighbours": "O at 1.90, 1.97 and 2.48 Å; nearest metal Zn at 2.68 Å", "from_the_defect_Å": 1.4, "in_the_perfect_film": "O at 1.86, 1.89, 1.95 and 2.15 Å; nearest metal Ga at 2.94 Å", "moved_from_there_Å": 0.47, "s_electrons_gained_in_r²SCAN": 0.06, "in_the_perfect_film_in_r²SCAN": {"C_Q_MHz": 42.4, "η": 0.18}, "C_Q_MHz": {"r²SCAN": 41.3, "LAK": 42.5, "HSE06": 42.4}, "η": {"r²SCAN": 0.35, "LAK": 0.31, "HSE06": 0.34}}], "other_atoms_within_4_Å": {"columns": "the atom (and its neighbours), its distance from the defect in Å, C_Q in MHz in the perfect film in r²SCAN, the same here in r²SCAN, LAK and HSE06, and η here in r²SCAN", "rows": ["Zn 63 (3 O, was 4 O) 1.77 37.1 -31.4 -31.5 -32.4 0.88", "O 166 (InGaZn2) 2.77 -2.45 2.65 2.51 2.72 0.85", "O 147 (In3Ga) 2.86 0.99 -1.33 -1.21 -1.38 0.27", "O 146 (InGaZn, was InGaZn2) 2.86 -4.55 -4.96 -4.82 -5.14 0.90", "O 151 (InZn3) 2.89 2.14 2.17 1.93 2.33 0.74", "O 95 (In2Zn2) 3.12 3.77 3.23 3.06 3.37 0.57", "O 77 (In2Zn) 3.18 5.09 4.95 4.47 5.26 0.50", "O 127 (InGa2Zn) 3.21 2.71 2.51 2.35 2.64 0.52", "In 19 (6 O) 3.25 162 147 145 156 0.46", "O 159 (InGa2) 3.42 4.58 4.38 4.02 4.62 0.33", "Zn 53 (4 O) 3.46 -15.9 -16.8 -17.1 -17.5 0.95", "O 126 (InZn3) 3.48 2.56 3.27 3.04 3.42 0.71", "Ga 41 (5 O) 3.64 26.2 26.5 26.9 27.4 0.17", "O 96 (InGaZn2) 3.66 -2.78 -2.88 -2.79 -2.98 0.50", "O 130 (Ga2Zn) 3.68 4.89 4.79 4.47 4.97 0.54", "Zn 66 (4 O) 3.74 23.2 21.9 22.4 22.3 0.37", "O 91 (InGa2) 3.78 3.12 3.19 2.97 3.35 0.90", "Ga 28 (4 O) 3.96 19.7 19.9 20.0 20.8 0.51"]}, "run_times": ["r²SCAN ground state, with core levels and field gradients, in VASP, 2 runs (167 to 168 atoms): 554 to 1,202 s each on 16 vCPUs (AMD EPYC).", "LAK ground state, with core levels and field gradients, in VASP (167 atoms): 1,071 s on 16 vCPUs (AMD EPYC).", "HSE06 ground state, with core levels and field gradients, in VASP (167 atoms): 3,494 s on 16 vCPUs (Intel Xeon)."]}